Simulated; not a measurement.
{"formula": "V3Ir", "space_group": "Pm-3n", "property": "sound speeds, the Debye temperature, and rough estimates of the thermal conductivity", "method": {"name": "Christoffel's equation for sound, starting from the crystal as relaxed in optB86b-vdW", "program": "VASP 6.6.1", "run_in": "optB86b-vdW", "by_quantity": ["Debye temperature, longitudinal speed of sound, transverse speed of sound: optB86b-vdW, from the elastic constants"], "in_general": "The elastic constants, from strained cells in the ground state's own method, give the speeds and the Debye temperature. Cahill's model gives the conductivity of a glass, and Slack's formula a rough one for the crystal, with no scattering calculated and the anharmonicity guessed from Poisson's ratio. In our test on 51 measured crystals, with r²SCAN's elastic constants, Slack's was typically off by a factor of 2.6, either way. The ground state's own program gives the stresses. Our own scripts fit the elastic constants to them, and apply the published formulas."}, "values": {"longitudinal_sound_speed_of_a_polycrystal_in_km/s": 6.25, "shear_sound_speed_of_a_polycrystal_in_km/s": 3.43, "Debye_mean_of_the_sound_speeds_in_km/s": 3.81, "highest_sound_speed_in_any_direction_in_km/s": 6.63, "lowest_sound_speed_in_any_direction_in_km/s": 3.13, "acoustic_impedance_of_a_polycrystal_in_MRayl": 66.8, "Debye_temperature_from_the_elastic_constants_in_K": 477, "least_lattice_thermal_conductivity_at_300_K_by_Cahill's_model_in_W/(m_K)": 1.1, "lattice_thermal_conductivity_at_300_K_by_Slack's_formula_in_W/(m_K)": null}, "structure": {"cell": {"a": 4.752}, "sites": [["V", "6c", 0.25, 0, 0.5], ["Ir", "2a", 0, 0, 0]], "relaxed_in": "optB86b-vdW", "starting_structure": "a measured one from the Crystallography Open Database"}, "notes_on_the_results": {"notes": ["Sound, from the elastic constants by VASP's optB86b-vdW: in a polycrystal 6.25 km/s lengthwise and 3.43 in shear, from a bulk modulus of 250 GPa, a shear modulus of 126 GPa and a density of 10.68 g/cm³. Its acoustic impedance is 66.8 MRayl.", "The three waves' speeds in km/s are 6.63, 3.13 and 3.13 along a. Over all directions they range from 3.13 to 6.63.", "Debye temperature: 477 K, from a mean speed of 3.81 km/s, which is over the single crystal's directions and weights the slowest waves most.", "Cahill's model gives 1.10 W/(m K) at 300 K for the conductivity that its lattice would have as a glass, which is roughly the least that it could have.", "In optB86b-vdW it is a metal, whose electrons carry and scatter heat, so Slack's estimate is left out."]}, "run_times": {"this_calculation": ["The learned potential PET-OMat, finite-difference Hessian to precondition DFT's relaxation, 2 runs (8 atoms): 11 to 12 s each on 4 vCPUs (AMD EPYC).", "VASP, optB86b-vdW relaxation in a fixed cell for the elastic constants, 2 runs (8 atoms, 14×14×14 k-mesh, 3 steps): 18 to 23 min each on 16 vCPUs (AMD EPYC).", "Together these used 11 vCPU-hours."]}}